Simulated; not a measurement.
{"formula": "AgO", "space_group": "P2_1/c", "property": "Seebeck coefficient against doping and temperature", "of": {"carriers": "electrons"}, "method": {"name": "Boltzmann equation at a constant relaxation time, on HSE06's bands with spin–orbit coupling, as our own script fitted them to its levels and r²SCAN's", "program": "The DFT code and BoltzTraP2 26.3.1", "known_error": "In our tests on 16 doped crystals with gaps under 1 eV in r²SCAN, it missed 66 measured coefficients by 20 μV/K in the median, and nine in ten by under 70."}, "notes": ["BoltzTraP2 interpolated the bands from 626 k-points that symmetry leaves distinct, and misses further points near the edges by about 2 meV.", "Each mass is that of one parabolic band with as many electrons and the same conductivity or Seebeck coefficient. Those are of the electrons alone, and count the undoped crystal's own among them.", "The values without an axis are for grains of all orientations side by side. In so low a symmetry the axes are the conductivity's principal ones, which are found anew at each doping and temperature.", "While one sign of carrier conducts, the coefficient depends on how the relaxation time changes with energy, and not on its length. The second set of values has scattering in proportion to the density of states, which in doped crystals missed measurements by more, nearly always falling short, and sometimes had the wrong sign.", "The highest power factor is sought among the dopings of 10¹⁷ to 10²¹ per cm³ that give the coefficient the carriers' own sign, and leave the Fermi level within 0.5 eV of the gap.", "Doping only moves the Fermi level in the static crystal's bands, which is crude at 10²¹ per cm³. Phonon drag and polarons are left out, and whether the crystal can be so doped or so heated isn't calculated."], "caution": "The crystal's structure or ground state is in some doubt; see the notes after the results.", "structure": {"cell": {"a": 5.797, "b": 3.53, "c": 5.535, "beta": 107.13}, "sites": [["Ag", "2a", 0, 0, 0], ["Ag", "2d", 0.5, 0, 0.5], ["O", "4e", 0.2068, 0.1684, 0.7803]], "relaxed_in": "r²SCAN", "starting_structure": "a measured one from the Crystallography Open Database"}, "values": {"net_doping_per_cm3": [1e+18, 1e+19, 1e+20, 1e+21], "seebeck_coefficient_microvolt_per_K": {"300 K": [-596, -398, -203, -50], "600 K": [-658, -470, -273, -97], "900 K": [-274, -463, -317, -134]}, "seebeck_coefficient_with_scattering_by_density_of_states_microvolt_per_K": {"300 K": [-566, -369, -182, -25], "600 K": [-632, -438, -242, -58], "900 K": [-442, -454, -277, -88]}, "seebeck_coefficient_by_axis_microvolt_per_K": {"best conducting": {"300 K": [-595, -397, -202, -49], "600 K": [-661, -467, -270, -93], "900 K": [-428, -483, -313, -128]}, "second": {"300 K": [-599, -401, -206, -48], "600 K": [-649, -471, -274, -101], "900 K": [-97, -429, -322, -145]}, "third": {"300 K": [-596, -399, -211, -60], "600 K": [-644, -486, -291, -115], "900 K": [97, -382, -339, -157]}}, "conductivity_over_relaxation_time_1e18_per_ohm_m_s": {"300 K": [0.042, 0.42, 4.2, 40], "600 K": [0.042, 0.41, 4.1, 38], "900 K": [0.18, 0.43, 3.8, 35]}, "conductivity_over_relaxation_time_by_axis_1e18_per_ohm_m_s": {"best conducting": {"300 K": [0.095, 0.95, 9.5, 86], "600 K": [0.092, 0.91, 9.0, 82], "900 K": [0.34, 0.93, 8.4, 75]}, "second": {"300 K": [0.023, 0.23, 2.3, 21], "600 K": [0.023, 0.22, 2.2, 20], "900 K": [0.12, 0.25, 2.1, 20]}, "third": {"300 K": [0.0099, 0.098, 0.96, 11], "600 K": [0.011, 0.1, 1.0, 11], "900 K": [0.082, 0.13, 1.1, 11]}}, "undoped_seebeck_coefficient_microvolt_per_K": {"600 K": -298, "900 K": -200}, "undoped_seebeck_coefficient_with_scattering_by_density_of_states_microvolt_per_K": {"600 K": -594, "900 K": -414}, "undoped_seebeck_coefficient_by_axis_microvolt_per_K": {"best conducting": {"600 K": -591, "900 K": -384}, "second": {"600 K": -4, "900 K": -7}, "third": {"600 K": 320, "900 K": 191}}, "undoped_conductivity_over_relaxation_time_1e18_per_ohm_m_s": {"600 K": 0.0065, "900 K": 0.17}, "undoped_conductivity_over_relaxation_time_by_axis_1e18_per_ohm_m_s": {"best conducting": {"600 K": 0.011, "900 K": 0.3}, "second": {"600 K": 0.0046, "900 K": 0.12}, "third": {"600 K": 0.0033, "900 K": 0.085}}, "undoped_carriers_of_each_sign_per_cm3": {"600 K": 1.1e+17, "900 K": 3e+18}, "fermi_level_above_the_conduction_band_bottom_eV": {"300 K": [-0.12, -0.06, 0.01, 0.17], "600 K": [-0.28, -0.16, -0.04, 0.16], "900 K": [-0.37, -0.28, -0.1, 0.14]}, "conductivity_mass_in_electron_masses": {"300 K": [0.66, 0.66, 0.67, 0.71], "600 K": [0.68, 0.68, 0.69, 0.75], "900 K": [0.73, 0.73, 0.73, 0.8]}, "seebeck_mass_in_electron_masses": {"300 K": [2.2, 2.2, 2.1, 1.7], "600 K": [1.9, 1.9, 1.9, 1.7], "900 K": [1.8, 1.8, 1.8, 1.7]}, "highest_power_factor_over_relaxation_time_1e10_W_per_m_K2_s": {"300 K": 18, "600 K": 41, "900 K": 65}, "doping_at_that_power_factor_per_cm3": {"300 K": 2e+20, "600 K": 4e+20, "900 K": 7e+20}, "seebeck_coefficient_at_that_power_factor_microvolt_per_K": {"300 K": -157, "600 K": -157, "900 K": -159}, "gap_of_these_bands_eV": 0.84}, "ground_state": {"method": "r²SCAN", "program": "dft", "energy_above_hull_meV_per_atom": 0, "magnetic_order": "none"}, "notes_on_the_results": {"notes": ["The bands are r²SCAN's, corrected by a fit to HSE06's own levels at 59 k-points. Near the edges the fit misses a point that is left out of it by about 8 meV, on average.", "The bands have a gap of 0.84 eV, against a gap of 0.17 eV in r²SCAN with spin–orbit coupling. HSE06 was made self-consistent on a thin k-mesh, which can widen a narrow gap by about 0.05 eV.", "Within 0.3 eV of their bottom, the conduction bands have minima at a point near k = (0.29, 0.1, −0.36) (4 valleys). Here k is in the reciprocal axes of the conventional cell. Valleys with a barrier of under 15 meV between them count as one.", "The undoped crystal's own electrons and holes change the coefficient by 10 μV/K or more up to 10¹⁸ per cm³ at 600 K and up to 10¹⁹ at 900 K, and the second set's often at heavier doping and lower temperature too. Those values hang on the gap, and on giving electrons and holes the same relaxation time.", "The undoped values hang on the gap, and the coefficient above all on the assumption that electrons and holes have the same relaxation time. At 300 K the gap is too wide for the sums to give them.", "The remaining notes are on the crystal's structure and ground state.", "In r²SCAN, a gap as narrow as this crystal's is often half the real one, or less."]}, "run_times": {"this_property": ["r²SCAN+SOC single point with band energies, 9 runs (8 atoms, 160 k-points): from 8 s (bands at 15 k-points) to 20 s (bands at 136 k-points) on 16 vCPUs (AMD EPYC), summing to 2.2 min.", "Gaussian-process model of a hybrid's correction to the bands, 4 runs: 2 s each on 4 vCPUs (AMD EPYC), summing to 8 s.", "HSE06+SOC single point with band energies, 3 runs (8 atoms, 45 k-points, light settings): from 63 s (bands at 13 k-points) to 67 s (bands at 18 k-points) on 16 vCPUs (AMD EPYC), summing to 3.3 min.", "BoltzTraP2, band interpolation and Boltzmann transport (8 atoms, 4 bands, 626 irreducible k-points): 8 s on 4 vCPUs (AMD EPYC).", "BoltzTraP2, band interpolation and search for valleys (8 atoms, 4 bands, 626 irreducible k-points): 6 s on 4 vCPUs (AMD EPYC).", "Together these used 89 vCPU-minutes."]}}